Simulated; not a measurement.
{"property": "core-level binding energies and their shifts (XPS)", "surface": "bare cubic TaN(100), distorted", "species": "ClF3 (chlorine trifluoride), after a reaction on the surface. It is split into Cl (bonded to the surface's Ta) and 3 × F (bonded to the surface's Ta). Within the adsorbate 3 Cl–F bonds opened.", "structure_from": "r²SCAN+rVV10 in our DFT code relaxed it, after a search with a learned potential. That search was for the whole adsorbate and met this product on the way, so other products may lie lower, and the barrier to it wasn't calculated. In that functional it lies at -15.83 eV from the clean slab and the free adsorbate.", "series": ["Core levels of the products of the adsorption of fluorinating gases on bare cubic TaN(100), distorted, changing the gas", "Core levels of the products of the adsorption of the compounds MF3 on bare cubic TaN(100), distorted, changing the central atom M"], "slab": "The slab was cut from the bulk crystal, with 3 atomic layers. The lowest is held at the bulk's places. The best arrangements from annealing with the learned potential PET-MAD-S were at most 0.01 eV lower in DFT. Here its cell has 48 Ta, 48 N, Cl and 3 F in all, on 1.54 nm², which makes 0.65 of the added species per nm². Real cubic TaN has vacancies. This perfect, thin slab distorts, which lifts one top N in four and lowers the energy by about 0.17 eV for each top Ta. That pattern is this cell's, not a measured one, and an adsorbate can change it. The clean face is metastable, as a rearranged form of a slab of 64 atoms lies about 0.9 eV lower in r²SCAN+rVV10.", "definition": "A binding energy is the energy that takes one electron out of that atom's core shell, with the other electrons relaxed and the nuclei held, as in the main line of an X-ray photoelectron spectrum (XPS). It counts from the Fermi level. For a shift from a gas, the clean face's work function is added. A shift is this line less the other, so that a positive one is a higher binding energy. Its initial-state part is the change in the depth of the shell's Kohn–Sham level without a hole, and its final-state part is the rest, which is negative where the hole is better screened. Satellites, multiplets and vibrations are left out.", "method": "Plane-wave PAW DFT in VASP 6.6.1, in r²SCAN, RPBE and PBEsol, all on that one structure, with a cutoff of 450 eV, real-space projectors, Gaussian smearing of 0.15 eV, a Γ-centred 3×3 mesh, and the Coulomb kernel cut off across the vacuum. The PAW files are Ta_pv, N_GW, Cl_GW and F. Each energy is the difference of two self-consistent total energies, with and without the hole (ΔSCF). The hole is spherical and has no spin, and the rest of the core is frozen. The runs have no spin. The electron goes to the Fermi level. Our own classical correction, for a charge and its mirror image with the calculated dipole, takes out the repulsion of the hole's periodic images. Charges are Bader's, from critic2, and count the hole's own. They're only a rough guide to a shift, since a hole makes its atom's basin swell, and the border between two atoms of one element moves easily. So a species' gain of Bader electrons overstates what the hole draws from the slab, most of all where its atom is bonded to the surface. A bond here is a distance within about 0.4 Å of the sum of two covalent radii.", "scale": "The calculation gives only differences, so each functional is made to match one measured line of each element, which no shift depends on: Cl 2p3/2 at 207.39 eV in HCl gas (as given by Beach, 1985); F 1s at 694.31 eV in HF gas (as given by Beach, 1985); Ta 4f7/2 at 21.6 eV from the Fermi level in tantalum (as given by the X-Ray Data Booklet); N 1s at 405.52 eV in NH3 gas (as given by Jana and Herbert, 2023).", "known_errors": "Our lab check was on faces of metals, clean and with atoms or small molecules. r²SCAN missed 19 measured shifts of the substrate's own top atoms by 0.07 eV on average, or 20% of their mean size (RPBE by 0.06 eV and PBEsol by 0.06 eV), and by 0.1 at most, and had the right sign in 15 of the 15 of 0.2 eV or more. It missed 34 binding energies by 0.20 eV on average, or 0.05% (RPBE by 0.26 eV and PBEsol by 0.27 eV), and by 0.7 at most. In a change of those from one species or surface to another it missed by 0.29 eV, or 23% of the changes' mean size. That met our own marks. It had no case like this one, with such a species on this sort of substrate, so these values' errors may be larger. The scale of Ta is set in a metallic crystal, and carries over to other materials less well. On such scales r²SCAN's binding energies of gases were off from measurements by -0.1 to +0.1 eV for Sn, -1.2 to -0.3 eV for Ti, -1.1 to -0.3 eV for Cr, +0.3 to +0.4 eV for Fe and +0.2 to +0.9 eV for Co (at most 0.3%), and no other element was tested. A distance between such a line and another element's has that error too, and shifts between like compounds should be surer. On the molecules by which we chose the PAW files, r²SCAN's shifts differed on average from those of all-electron PySCF, whose whole core relaxes, by 0.09 eV for Cl (3%; 7 molecules; 0.03 eV in the final-state part alone), 0.03 eV for F (3%; 8 molecules; 0.01 eV in the final-state part alone), 0.19 eV for Ta (6%; 3 molecules; 0.07 eV in the final-state part alone) and 0.04 eV for N (1%; 8 molecules; 0.02 eV in the final-state part alone). In tests on Al, Cu or Ru, a line moved by 0.02 eV on average and 0.07 at most with the holes twice as far apart, at the same coverage (6 holes, in PBEsol); by 0.01 eV on average and 0.02 at most with a finer k-mesh (6 holes, in PBEsol); by 0.04 eV on average and 0.14 at most with a cutoff of 600 eV and exact projectors (6 holes, in r²SCAN). At the top of a tall species the holes' distance moved one by 0.11 eV. No thicker slab of a metal was tested. No shift of a surface species from a free molecule was checked against measurements, and such a one also has the error of the face's vacuum level. The lines are for this coverage, and include the field of the species in the other cells. In three PBEsol tests outside metals, a quarter of the coverage moved a line by 0.14 to 0.37 eV, or 14 to 27% of the species' change to the vacuum level. A line also depends on its structure: bonds 0.02 Å shorter moved one molecule's Hf 4f by 0.22 eV.", "substrate": {"about": "Its own lines are of a hole in a supercell of 128 atoms of the bulk crystal, at the slab's calculated lattice. The scales' crystals have lattices of their own, so even a pure metal's line can differ a little from the one that sets its scale.", "doubt": "Ta's levels in the clean slab's middle lie 0.8 eV higher than the bulk's, from the Fermi level in r²SCAN. So the slab is probably too thin, or too distorted, and its lines and shifts may be off by as much.", "binding_energy_eV": {"Ta 4f7/2": {"r²SCAN": 24.02, "RPBE": 23.92, "PBEsol": 23.89}, "N 1s": {"r²SCAN": 398.42, "RPBE": 398.45, "PBEsol": 398.64}}, "clean_face's_work_function_eV": {"r²SCAN": 3.28, "RPBE": 3.18, "PBEsol": 3.49}, "work_function_with_the_species_in_r²SCAN_eV": 4.5}, "lines": [{"line": "Cl 2p3/2", "atom": "Cl1", "which_is": "Cl, bonded to Ta of the surface", "atoms_like_it_with_itself": 1, "bond_lengths_ang": {"surface Ta": [2.38]}, "height_over_the_clean_face's_outermost_heavy_atom_ang": 1.8, "binding_energy_eV": {"r²SCAN": 198.3, "RPBE": 198.33, "PBEsol": 198.28}, "shifts": [{"from": "free ClF3's Cl bonded to 3 F", "eV": {"r²SCAN": -11.21, "RPBE": -10.98, "PBEsol": -10.81}, "initial-state_part_in_r²SCAN_eV": -7.99, "final-state_part_in_r²SCAN_eV": -3.22}], "in_r²SCAN": {"bader_charge_without_and_with_the_hole_e": [-0.64, 0.0], "species'_gain_of_bader_electrons_with_the_hole": 0.39, "correction_for_the_hole's_images_already_included_eV": -0.03}}, {"line": "F 1s", "atom": "F2", "which_is": "F, bonded to Ta of the surface", "atoms_like_it_with_itself": 3, "bond_lengths_ang": {"surface Ta": [1.9]}, "height_over_the_clean_face's_outermost_heavy_atom_ang": 1.4, "binding_energy_eV": {"r²SCAN": 684.25, "RPBE": 684.23, "PBEsol": 684.23}, "shifts": [{"from": "free ClF3's F bonded to Cl (the mean of 3 such atoms, at 693.16 eV in r²SCAN, which lie from 692.35 to 694.77)", "eV": {"r²SCAN": -5.63, "RPBE": -5.58, "PBEsol": -5.45}, "initial-state_part_in_r²SCAN_eV": -3.13, "final-state_part_in_r²SCAN_eV": -2.5}], "in_r²SCAN": {"bader_charge_without_and_with_the_hole_e": [-0.68, 0.01], "species'_gain_of_bader_electrons_with_the_hole": 0.36, "correction_for_the_hole's_images_already_included_eV": -0.02}}, {"line": "Ta 4f7/2", "atom": "Ta3", "which_is": "surface Ta bonded to 5 N, and to F of the species", "atoms_like_it_with_itself": 3, "bond_lengths_ang": {"N": [2.19, 2.21, 2.22, 2.29, 2.32], "species F": [1.9]}, "height_over_the_clean_face's_outermost_heavy_atom_ang": -0.5, "binding_energy_eV": {"r²SCAN": 24.38, "RPBE": 24.18, "PBEsol": 24.13}, "shifts": [{"from": "the substrate's own line", "eV": {"r²SCAN": 0.35, "RPBE": 0.26, "PBEsol": 0.24}, "initial-state_part_in_r²SCAN_eV": 0.15, "final-state_part_in_r²SCAN_eV": 0.2}], "in_r²SCAN": {"bader_charge_without_and_with_the_hole_e": [2.19, 1.71], "range_of_the_like_atoms'_initial-state_shifts_from_this_one_eV": [-0.01, 0.11], "correction_for_the_hole's_images_already_included_eV": 0.0}}, {"line": "Ta 4f7/2", "atom": "Ta4", "which_is": "surface Ta bonded to 5 N, and to Cl of the species", "atoms_like_it_with_itself": 1, "bond_lengths_ang": {"N": [2.12, 2.2, 2.26, 2.27, 2.27], "species Cl": [2.38]}, "height_over_the_clean_face's_outermost_heavy_atom_ang": -0.6, "binding_energy_eV": {"r²SCAN": 24.2, "RPBE": 24.02, "PBEsol": 23.97}, "shifts": [{"from": "the substrate's own line", "eV": {"r²SCAN": 0.17, "RPBE": 0.1, "PBEsol": 0.08}, "initial-state_part_in_r²SCAN_eV": 0.13, "final-state_part_in_r²SCAN_eV": 0.04}], "in_r²SCAN": {"bader_charge_without_and_with_the_hole_e": [2.09, 1.58], "correction_for_the_hole's_images_already_included_eV": 0.0}}], "agreement_of_the_functionals": {"shifts_whose_sign_they_agree_on": 3, "shifts_whose_sign_they_disagree_on": 0, "other_shifts_within_0.1_eV_of_zero_in_one_or_more": 1, "their_mean_span": "0.20 eV, or 4% of the shifts' mean size"}, "clean_face's_top_atoms'_binding_energies_in_r²SCAN_eV": ["Ta bonded to 5 N, 0.7 Å deep: 23.85"], "structure": {"about": "In Å, with z along the outward normal. The atoms with lines are numbered, and the rest of the species and the slab's nearest atoms follow.", "cell_ang": [[12.409, 0.0, 0.0], [0.0, 12.409, 0.0], [0.0, 0.0, 17.0]], "atoms": ["Cl1 0.00 0.00 0.00", "F2 -3.39 -3.18 -0.41", "Ta3 -6.47 -0.01 -2.30", "Ta4 -0.23 -0.11 -2.37", "F -3.38 3.07 -0.41", "F -6.30 -0.05 -0.41", "Ta -3.20 -3.14 -2.30", "Ta -3.19 3.08 -2.30", "N -1.64 -1.69 -2.14", "N -8.03 1.51 -2.04", "N -1.79 1.44 -2.27", "N -7.92 -1.68 -2.22", "N -4.82 1.46 -2.44", "N -0.16 -0.26 -4.63", "N 1.43 -1.67 -2.42", "N 1.37 1.50 -2.42", "N -6.36 -0.24 -4.57", "N -4.85 -1.66 -2.43", "N -1.62 4.60 -2.03", "N -1.75 -4.79 -2.18", "Ta -9.37 -0.09 -2.52", "N -4.86 4.57 -2.41", "Ta -7.80 1.45 -4.46", "Ta -6.47 2.91 -2.52", "N -4.85 -4.77 -2.39", "Ta -3.19 -0.22 -2.54", "Ta -1.57 1.49 -4.53", "Ta -1.85 -1.62 -4.45", "Ta 1.16 1.47 -4.59", "Ta -0.28 3.00 -2.52"]}, "run_times": ["the ground state of a slab in VASP, in PBEsol and then RPBE and then r²SCAN (100 atoms): 2,566 s on 16 vCPUs (Intel Xeon).", "a core hole of a slab in VASP, in PBEsol and then RPBE and then r²SCAN, 4 runs (100 atoms): 1,583 to 2,729 s each on 16 vCPUs (AMD EPYC, Intel Xeon)."]}